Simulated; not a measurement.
{"formula": "Y6IrZn5", "space_group": "Cmmm", "property": "Mössbauer parameters", "of": {"nucleus": "193Ir"}, "method": {"name": "r²SCAN", "program": "dft", "known_error": "These runs use's own PAW data, which differ from the ground state's."}, "notes": ["Spin–orbit coupling is left out, which can move the gradients at and beside Ir. In our tests it moved some heavy elements' by next to nothing, and Bi's in Bi₂Se₃ by over half."], "structure": {"cell": {"a": 4.984, "b": 14.945, "c": 7.101}, "sites": [["Y", "4k", 0, 0, 0.24], ["Y", "8n", 0, 0.3386, 0.2451], ["Ir", "2b", 0.5, 0, 0], ["Zn", "2c", 0.5, 0, 0.5], ["Zn", "4i", 0, 0.1739, 0], ["Zn", "4j", 0, 0.1683, 0.5]], "relaxed_in": "r²SCAN", "starting_structure": "a calculated one from the Alexandria database"}, "values": {"sites": {"Ir": {"isomer_shift_mm_per_s": 1.79, "quadrupole_splitting_mm_per_s": 0.65, "Vzz_1e21_V_per_m2": 4.04, "asymmetry": 0.53, "Vzz_axis": "along b"}}}, "ground_state": {"method": "r²SCAN", "program": "dft", "energy_above_hull_meV_per_atom": 0, "magnetic_order": "none"}, "notes_on_the_results": {"notes": ["The parameters are for atoms at rest. Velocities are for the γ ray of 73 keV. The splitting has the sign of eQVzz, for the ground level's tabulated quadrupole moment Q of +751 mb (Stone, IAEA, INDC(NDS)-0833, 2021).", "At Ir, a coarser mesh of k-points changes the quadrupole splitting by 0.05 mm/s.", "By Löwdin's projections in the DFT code, Ir's d orbitals hold 8.14 electrons, and dxy + dx²−y² − (dxz + dyz)/2 − dz² is +0.01, with z along the axis of Vzz. These counts move charge from anions to cations, so they compare only between sites with like neighbours, and to about 0.03 electron. A positive imbalance makes Vzz more positive, but uneven p orbitals, which aren't counted, often outweigh it.", "The isomer shift is against Ir metal, from the density at the nucleus by a straight line that is fitted to the measured shifts of 7 sites. So few sites make the known error itself unsure, and five of them are complex ions, which we calculated in salts of our own choice."]}, "run_times": {"this_property": ["r²SCAN single point with electric field gradients (12 atoms, 756 k-points): 76 s on 4 vCPUs (Intel Xeon).", "r²SCAN single point with electric field gradients on a coarser k-mesh as a check (12 atoms, 320 k-points): 52 s on 4 vCPUs (Intel Xeon).", "r²SCAN single point (12 atoms, 320 k-points): 43 s on 4 vCPUs (AMD EPYC).", "Together these used 11 vCPU-minutes."]}}